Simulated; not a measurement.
{"formula": "DyB2C2", "space_group": "P4/mbm", "property": "surface energy and work function", "of": {"face": "(1 0 1)", "terminations": ["Dy, with BC at 0.44 Å beneath it as cut", "BC, with BC at 0.60 Å beneath it as cut"]}, "method": {"name": "r²SCAN on a slab", "program": "our DFT code", "known_error": "In our r²SCAN tests, work functions were 0.2 eV too low on average and up to 0.7 (37 faces of 16 crystals), and five elements' mean surface energies within 21% of measurement; compounds' are untested."}, "notes": ["The surface stress is rough: in our test on one face of a metal, it went from 0.8 to 1.9 N/m with the mesh and the thickness.", "The cut breaks 23.4 Dy–B (2.73 Å), 23.4 Dy–C (2.68 Å), 5.9 B–C (1.60 Å) and 2.9 B–B (2.06 Å) bonds per nm², for the two new faces together.", "The slab's two sides differ, so its energy and stress are their means, and any pair of numbers is in the order of the terminations.", "The slab is bare and stoichiometric. A learned potential (PET-OMat) chose its cut and starting positions, from which r²SCAN relaxed it, with its middle held. A reconstruction may have been missed, and no other thickness was tried.", "The remaining notes are on the crystal's structure and ground state.", "Dy is calculated as trivalent, with its 4f electrons held in the core, so their moment and levels are left out. Its PAW file is pslibrary's, regenerated with an added f projector that was set by agreement with VASP."], "values": {"mean_surface_energy_J_per_m2": 1.95, "work_function_eV": [2.6, 4.04], "mean_tensile_surface_stress_averaged_over_directions_N_per_m": 1.5, "outer_atoms_move_out_from_slab_middle_A": [{"Dy": -0.16}, {"C": -0.17, "B": -0.12}]}, "structure": {"cell": {"a": 5.331, "c": 3.563}, "sites": [["Dy", "2a", 0, 0, 0], ["B", "4h", 0.1364, 0.6364, 0.5], ["C", "4h", 0.3378, 0.8378, 0.5]], "relaxed_in": "r²SCAN", "starting_structure": "a measured one from the Crystallography Open Database", "slab": {"atoms": 40, "thickness_A": 11.8, "surface_cell": {"a": 5.33, "b": 6.41, "gamma": 90.0}}}, "ground_state": {"method": "r²SCAN", "program": "our DFT code", "energy_above_hull_meV_per_atom": 0, "magnetic_order_without_4f_moments": "none"}, "notes_on_the_results": {"notes": ["Another cut of this face gives 1.96 J/m²."]}, "run_times": {"this_property": ["The learned potential PET-OMat, first guess at the structure, which DFT may not use (10 atoms): 8 s on 4 vCPUs (AMD EPYC).", "The learned potential PET-OMat, screening and relaxations of candidate slabs, 3 runs (at most 112 atoms): from 89 s (1 face) to 5.3 min (12 faces) on 16 vCPUs (AMD EPYC), summing to 8.7 min.", "Our DFT code, r²SCAN relaxation in a fixed cell, 6 runs (cell with vacuum): from 21 s (30 atoms, 49 k-points, 5 steps) to 97 s (80 atoms, 24 k-points, 8 steps) on 16 vCPUs (AMD EPYC), summing to 5.3 min.", "Our DFT code, r²SCAN single point, 12 runs: from 9 s (10 atoms, 2,299 k-points) to 1.9 min (80 atoms, 54 k-points, cell with vacuum) on 16 vCPUs (AMD EPYC), summing to 7.6 min.", "Together these used 5.8 vCPU-hours.", "These runs were for 6 cuts of its faces together."]}}